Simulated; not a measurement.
{"material": "amorphous Hf₇₀Te₃₀ oxide", "nominal_atomic_percent": {"Hf": 23.33, "O": 66.67, "Te": 10.0}, "how_its_cells_were_made": "The learned potential PET-MAD-S 1.6 cooled 6 melts of about 100 atoms (starting temperature 4000 to 4400 K) at 89 to 98 K/ps, with its pressure corrected to DFT's, to 45% of their starting temperature, and then to 300 K in a few ps. VASP, in r²SCAN+rVV10 without spin, then relaxed each glass's atoms and volume at 0 K. Springs kept the hot anions from pairing. So fast a quench leaves more disorder than a real glass has, and the composition may really crystallise or unmix.", "cell": "Number 4 of 6. One cell's values scatter about the glass's.", "atoms_in_the_cell": {"Hf": 23, "O": 66, "Te": 10}, "structure": {"method": "A learned potential's quench, last relaxed in r²SCAN+rVV10 by our DFT code.", "cubic_cell_side_angstrom": 11.125, "positions_angstrom": {"Hf": [[1.03, 8.37, 2.39], [6.76, 5.55, 3.08], [0.41, 4.65, 10.54], [7.57, 2.65, 4.89], [8.23, 4.81, 10.88], [5.78, 9.18, 7.75], [7.93, 10.63, 5.53], [1.19, 6.1, 4.72], [8.62, 9.85, 8.98], [4.01, 3.42, 5.2], [4.85, 4.89, 10.51], [6.03, 10.68, 10.77], [9.24, 5.22, 5.42], [8.91, 8.29, 3.38], [10.0, 7.97, 11.07], [6.45, 7.52, 0.2], [2.38, 3.43, 8.39], [6.68, 5.28, 7.44], [2.79, 1.76, 0.36], [5.58, 8.82, 3.09], [0.21, 9.4, 5.67], [4.38, 6.98, 5.84], [10.58, 6.52, 8.08]], "O": [[9.39, 3.24, 5.32], [3.47, 1.68, 8.98], [3.6, 1.45, 4.51], [6.68, 3.31, 11.12], [2.21, 6.99, 3.19], [4.16, 4.25, 8.82], [5.99, 10.76, 6.39], [7.8, 9.35, 7.28], [5.86, 7.18, 7.32], [0.49, 6.9, 10.31], [9.64, 8.14, 9.08], [8.29, 6.51, 4.14], [4.16, 8.9, 6.57], [0.98, 4.91, 8.56], [4.14, 3.43, 0.65], [7.13, 0.25, 9.2], [10.27, 0.14, 6.21], [2.6, 5.49, 10.76], [7.09, 3.38, 8.15], [2.31, 4.42, 4.15], [8.33, 6.86, 11.12], [6.03, 5.65, 1.14], [4.57, 6.99, 10.54], [4.52, 10.28, 9.17], [9.88, 3.55, 0.24], [0.0, 9.64, 0.61], [1.55, 2.98, 10.38], [7.16, 7.65, 2.21], [5.26, 7.01, 3.97], [2.59, 3.28, 6.48], [7.92, 1.31, 6.78], [4.85, 5.05, 6.24], [8.66, 5.11, 1.81], [7.2, 3.54, 3.11], [4.68, 4.27, 3.33], [6.64, 5.54, 9.62], [4.77, 1.06, 0.21], [5.56, 9.24, 1.05], [9.37, 9.26, 5.08], [7.16, 0.72, 0.93], [9.75, 5.26, 9.61], [0.25, 8.24, 7.2], [2.64, 0.38, 1.91], [2.2, 2.85, 2.1], [10.02, 0.16, 8.88], [9.21, 10.14, 2.49], [4.24, 9.94, 4.07], [0.89, 10.11, 3.4], [8.65, 5.97, 7.29], [10.6, 5.18, 3.81], [11.0, 5.73, 6.28], [2.51, 6.64, 6.06], [2.37, 8.15, 0.83], [8.61, 9.6, 11.05], [10.31, 7.59, 1.96], [2.11, 0.04, 10.51], [7.21, 4.71, 5.49], [7.09, 9.32, 4.16], [1.1, 1.53, 7.95], [0.5, 5.0, 1.46], [5.71, 2.44, 5.91], [7.75, 0.87, 4.13], [1.94, 10.46, 5.67], [0.12, 7.86, 4.31], [6.62, 8.85, 9.69], [0.02, 1.12, 1.92]], "Te": [[6.01, 2.19, 1.38], [10.38, 1.47, 7.57], [3.01, 4.59, 2.34], [2.57, 7.34, 10.31], [3.79, 10.95, 5.63], [2.72, 11.09, 8.76], [10.2, 4.01, 2.27], [1.42, 0.85, 3.23], [6.3, 1.7, 7.73], [9.83, 11.04, 1.0]]}}, "density": {"method": "The volume that VASP's r²SCAN+rVV10 gave after the learned potential's quench.", "known_error": "It was 4% from the measured density (root mean square) in 45 oxide glasses and dense films.", "g_per_cm3": 7.76}, "thermal_conductivity": {"method": "Calculated by the harmonic theory of Allen and Feldman, in r²SCAN+rVV10 without spin, by our plane-wave PAW DFT code. That relaxed the cell's atoms again at its volume, to 0.003 eV/Å, and found its force constants by perturbation theory, at 500 eV and Γ. They were interpolated to 4×4×4 wavevectors, with the long-ranged forces of the Born charges. A mode's diffusivity sums its couplings to the others by the heat flux, and we gave that sum's delta function a Gaussian's standard deviation of 1.1 meV, which is four spacings of the lower half of the modes. The modes have Bose–Einstein statistics, and the structure is frozen at every temperature. Anharmonicity, the long free paths of sound waves, any electrons' heat and a film's interfaces are left out.", "known_error": "It usually reads low, and it failed its check on films. For about 55 bulk oxide glasses at room temperature, it gave a median 0.8 of the measured value, and 0.65 to 1.1 for eight in ten. About a quarter of those were measured as diffusivities, which we multiplied by our own heat capacities. For 19 oxide and nitride films the median was 0.8 too, but that range was 0.5 to 1.6, and it predicted the changes between one laboratory's films no better than assuming none. In–Zn and In–Ga–Zn oxides read 0.45 to 0.75, and no oxide of Hf or Zr could be checked. Other temperatures are nearly unchecked, and the cold values can be much lower still, as Si₃N₄'s was at 100 K.", "at_300_k_w_per_m_k": 0.668, "along_x_y_and_z_at_300_k_w_per_m_k": [0.697, 0.666, 0.642], "by_temperature_w_per_m_k": {"100 K": 0.341, "150 K": 0.46, "200 K": 0.552, "250 K": 0.619, "300 K": 0.668, "400 K": 0.73, "500 K": 0.765, "600 K": 0.786}}, "dielectric_response": {"method": "Perturbation theory in r²SCAN+rVV10 by our DFT code, on a shifted 2×2×2 mesh, with the ions' part from the harmonic modes at Γ. One soft mode can dominate that part in a cell.", "known_error": "These weren't themselves checked against measurements. In 356 oxide cells both constants were a median 2% above those of a method in VASP, whose static constant erred by about 25% against measured oxides. That one was 1.6 to 1.8 times too high for five of nine films with much La or Zr, and only 0.4 to 0.6 of the four highest measured constants, those of Nb₂O₅, SrTa₂O₆, LaLuO₃ and a bismuth borate.", "electronic_dielectric_constant": 4.3, "static_dielectric_constant": 19.6, "mean_born_charges_e": {"Hf": 4.99, "O": -2.38, "Te": 4.25}}, "run_times": ["r²SCAN+rVV10 relaxation, perturbation theory with a field and Allen–Feldman sums in our DFT code (99 atoms): 630 s on 16 vCPUs (AMD EPYC)."]}